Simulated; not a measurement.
{"step": "Al(CH3)Cl2* → Al(CH3)Cl* + Cl*", "face": "Ru(0001)", "about": "Part of a network of reactions for the thermal atomic layer deposition of Ru on itself. The slab was cut from the crystal at rev-vdW-DF2's lattice (a = 2.711, c = 4.276 Å), and is 6.4 Å thick, with its lowest 50% of atoms held. In rev-vdW-DF2's tests of this slab with Cl, CO and an adatom, a finer k-mesh than the energies' moved an energy of adsorption by up to 0.01 eV (0.5%), a wider cell (where the site was the same) by 0.01 eV (0.6%), and more held layers by 0.07 eV (3.3%), where the percentages are of those energies' mean size.", "method": "Plane-wave PAW DFT in our DFT code. rev-vdW-DF2 made the structures and vibrations, from starts that learned potentials proposed, and r²SCAN+rVV10, optB88-vdW and RPBE are single points on those structures. optB88-vdW is close kin to rev-vdW-DF2, so their agreement shows little, and RPBE has no dispersion, so it binds large fragments too weakly. A star marks what is adsorbed. Each fragment is alone in its cell on a clean face, where a film that grows is crowded and rough. Energies are electronic, with no zero-point energy unless they say so. The slab is Ru64, with its lowest 32 atoms held, in a cell of 1.02 nm² by 25 Å, with a dipole correction. Its k-mesh is 2×2 shifted for structures and 3×3 shifted for energies, which are extrapolated from a Gaussian smearing of 0.2 eV. Each energy had a search for lower electronic states. rev-vdW-DF2's also tested for a magnet, and the other methods have spin only where it found one. Wavenumbers are with the slab held still, so by the reduced mass the stretch of a bond to one of its atoms is too low, by up to about half where that atom is much the lighter. Reactants and products are each at their lowest found, and apart, from runs that aren't among those timed here. Free molecules and solids were relaxed in rev-vdW-DF2 too, in cells and meshes of their own, and each method has one cutoff for them and the slab. Atoms count as bonded within 1.22 times the sum of their covalent radii plus 0.1 Å, and hollows of different stacking aren't told apart.", "search": "The learned potential PET-MAD began 18 scans and 40 guesses with the bonds half made, and refined the lowest, which it also tried at 24 other places. Another learned potential climbed from 32 copies of the lowest tops. A second search began from a low pose of Al(CH3)Cl2* that DFT had relaxed, and DFT also tried pulling that apart. DFT tried 4 of the lowest paths, and a lower one may exist. Moves between sites and conformers are taken to be faster than the step. One calculator jumped between all these structures, which is the likely cause of any warning on its trajectory's energy.", "known_errors": ["Against 15 barriers of small molecules on Ru, Rh, Ir and NiAl, derived from measurements (three are those of functionals that match molecular beams, one of them RPBE), the mean absolute error was 0.41 eV (46% of the mean size) in rev-vdW-DF2, 0.50 (55%) in r²SCAN+rVV10, 0.35 (39%) in optB88-vdW and 0.16 (18%) in RPBE. On average rev-vdW-DF2 put the 7 from the gas 0.56 eV (77%) too low, the 5 splittings on the surface 0.29 eV (31%) too low and the 3 recombinations 0.28 eV (22%) too high. In rev-vdW-DF2, 29 differences between them of over 0.2 eV (0.87 on average) were 58% off, and 86% had the right sign. So rev-vdW-DF2 missed our pass mark (0.2 eV and 25%, with differences under 50% off and 85% right in sign). RPBE met it. Trends between faces are barely tested. No measured case had a halogen, a precursor or a large ligand, or was on Mo or a silicide.", "In all 26 whole reactions that were checked against tabulated enthalpies (of metal halides, carbonyls and RuO₄), all four methods put the way from the gaseous precursor to the film too far uphill, by a mean 1.6 to 1.9 eV a molecule (47% to 57% of the mean size). Their spread doesn't show this error, and how it's shared among the steps is unknown.", "A random 162 steps were searched again on PET-MAD alone, about three times as hard and from another seed. In rev-vdW-DF2 its top was over 0.1 eV lower (about 14% of a typical barrier) in 24, and that much higher in 11. Only 10 of the lower ones were converged saddles that lead to the products, and those were at most 0.5 eV lower.", "As a test of the program alone, VASP made r²SCAN+rVV10 single points on the same structures for 1099 steps of smaller fragments without spin. Its barriers differed from our DFT code's by a mean 0.004 eV (0.6% of their mean size), and by at most 0.03."], "outcome": "On the lowest proposed path DFT found no saddle, and its start relaxed straight to the products. The top is no stationary point: DFT relaxed it with its reacting coordinates held where PET-MAD's path was highest, and with springs on any other bond within the adsorbate that was about to part.", "top_above_the_reactants_eV": {"r²SCAN+rVV10": 0.12, "optB88-vdW": 0.06, "RPBE": -0.02}, "top_above_the_free_molecule_eV": {"r²SCAN+rVV10": -2.69, "optB88-vdW": -2.25, "RPBE": -1.03, "signs": "agree"}, "reaction_energy_eV": {"rev-vdW-DF2": -0.09, "r²SCAN+rVV10": -0.11, "RPBE": -0.28, "signs": "agree"}, "rates": {"about": "By transition-state theory, at kT/h over the highest in free energy of the top and the two sides, with no tunnelling, diffusion or count of equivalent paths. Where two fragments meet, a constant is per site, and is to be multiplied by both coverages. The adsorbate's atoms vibrate harmonically on a rigid slab, with imaginary modes and those under 50 cm⁻¹ raised to that, which understates the entropy of what is loosely bound.", "°C": [200, 300, 400], "forward": {"rev-vdW-DF2_zero_point_change_to_the_top_eV": 0.0, "rev-vdW-DF2_prefactor_over_the_top_at_300_°C_per_s": "1.8e+12", "log10_rate_constant_per_s": {"rev-vdW-DF2": [10.7, 11.0, 11.2], "r²SCAN+rVV10": [11.0, 11.2, 11.3], "optB88-vdW": [11.6, 11.7, 11.8], "RPBE": [12.5, 12.5, 12.4], "range": [1.8, 1.5, 1.2], "range_without_RPBE": [0.9, 0.7, 0.6]}}, "backward": {"rev-vdW-DF2_zero_point_change_to_the_top_eV": 0.0, "rev-vdW-DF2_prefactor_over_the_top_at_300_°C_per_s": "1.7e+12", "log10_rate_constant_per_s": {"rev-vdW-DF2": [9.7, 10.1, 10.5], "r²SCAN+rVV10": [9.8, 10.2, 10.5], "optB88-vdW": [10.0, 10.4, 10.7], "RPBE": [9.5, 10.0, 10.3], "range": [0.5, 0.4, 0.4], "range_without_RPBE": [0.3, 0.3, 0.2]}}, "from_the_gas": {"about": "Of an ideal gas that is trapped at every collision, and then either leaves or takes this step, on 15 sites a nm².", "collisions_per_site_and_s_at_10_Pa": [7600.0, 6900.0, 6400.0], "log10_chance_per_collision": {"rev-vdW-DF2": [0.0, 0.0, 0.0], "r²SCAN+rVV10": [0.0, 0.0, 0.0], "optB88-vdW": [0.0, 0.0, 0.0], "RPBE": [0.0, 0.0, 0.0], "range": [0.0, 0.0, 0.0], "range_without_RPBE": [0.0, 0.0, 0.0]}}}, "in_rev-vdW-DF2": {"apart": {"Al(CH3)Cl2*": "Al to 3 Ru; Cl to 3 Ru (×2)", "Al(CH3)Cl*": "Al to 3 Ru; Cl to 1 Ru", "Cl*": "Cl to 3 Ru"}, "along_the_path": {"top": {"eV_against_the_top_on_the_structures_mesh": 0.0, "parting_Al1–Cl6_Å": 2.9, "bonded": "Al to 3 Ru; Cl to 2 Ru; Cl to 1 Ru"}, "after": {"eV_against_the_top_on_the_structures_mesh": -0.14, "parting_Al1–Cl6_Å": 3.16, "bonded": "Al to 3 Ru; Cl to 3 Ru; Cl to 1 Ru"}}, "at_the_top": {"bonds_to_the_slab_Å": {"Al1–Ru(s)": [2.51, 2.67, 2.94], "Cl6–Ru(s)": [2.43, 2.48], "Cl7–Ru(s)": [2.48]}, "own_bonds_Å": {"Al1–C2": 1.96, "C2–H3": 1.1, "C2–H4": 1.1, "C2–H5": 1.1, "Al1–Cl7": 2.31}, "bader_charge_e": 0.14, "bader_charges_e": {"Al1": 1.98, "C2": -0.71, "H3": 0.01, "H4": 0.01, "H5": 0.01, "Cl6": -0.49, "Cl7": -0.68}, "work_function_eV": {"clean": 5.3, "with_it": 5.09}, "d_band_centre_of_the_bonded_atoms_when_clean_eV": -1.46, "largest_move_of_a_slab_atom_Å": 0.06, "wavenumbers_cm-1": "60i 37 71 79 91 111 125 145 188 225 247 307 627 640 664 1163 1392 1396 2935 3015 3024", "structure_Å": "Al1 0.00 0.00 2.16; C2 -0.78 0.33 3.92; H3 -1.73 0.88 3.83; H4 -0.10 0.92 4.56; H5 -0.98 -0.63 4.42; Cl6 1.24 2.62 2.08; Cl7 2.11 -0.88 2.50; Ru(s) -0.94 -0.86 0.01; Ru(s) 1.84 -0.85 0.04; Ru(s) 0.45 1.56 0.04; Ru(s) 1.82 3.86 0.01"}}, "notes": ["No barrier was sought between the gas and its adsorbed state."], "doubts": ["Some of these results are doubtful; see the notes after them."], "notes_on_the_results": {"doubts": ["Al(CH3)Cl2* is 0.22 eV higher in rev-vdW-DF2 in the lowest pose found with no bond past the usual limit."]}, "run_times": ["a search for a fragment's poses with the learned potential PET-MAD (71 atoms): 798 s on 16 vCPUs (Intel Xeon).", "a search for a step's saddles with the learned potential PET-MAD, 2 runs (71 atoms): 694 to 932 s each on 16 vCPUs (AMD EPYC, Intel Xeon).", "rev-vdW-DF2 search for a saddle and its ends in our DFT code, with the learned potential PET-MAD choosing the steps, 4 runs (71 atoms): 907 to 2,467 s each on 16 vCPUs (AMD EPYC, Intel Xeon).", "rev-vdW-DF2 relaxation of a slab in our DFT code (64 atoms): 29 s on 16 vCPUs (AMD EPYC).", "rev-vdW-DF2 single point on a slab in our DFT code, with a search for lower electronic states, 3 runs (64 to 71 atoms): 18 to 422 s each on 16 vCPUs (AMD EPYC, Intel Xeon).", "r²SCAN+rVV10 single point on a slab in our DFT code, with a search for lower electronic states, 2 runs (64 to 71 atoms): 115 to 241 s each on 16 vCPUs (AMD EPYC).", "optB88-vdW single point on a slab in our DFT code, with a search for lower electronic states, 2 runs (64 to 71 atoms): 35 to 81 s each on 16 vCPUs (AMD EPYC).", "RPBE single point on a slab in our DFT code, with a search for lower electronic states, 2 runs (64 to 71 atoms): 31 to 52 s each on 16 vCPUs (AMD EPYC).", "searches for saddles and their ends with a learned potential, and not DFT (71 atoms): 29 s on one shared H100.", "rev-vdW-DF2 force constants of an adsorbate by finite differences in our DFT code, 2 runs (71 atoms): 266 to 352 s each on 16 vCPUs (AMD EPYC)."]}